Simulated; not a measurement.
{"formula": "In2Te", "space_group": "P-3m1", "property": "relaxed structure and formation energy", "method": {"name": "r²SCAN+rVV10", "program": "dft", "known_error": "On compounds with a large volume per atom in our tests, it missed measured formation enthalpies by 0.06 eV per atom and volumes by 1.7% on average. Its competing phases and elements may have used any of our builds. Put on one zero, their energies agreed within 0.13 meV per atom in nine of ten, but about one magnetic run in fifty ended in another state."}, "notes": ["A learned potential took the relaxation's first steps, and DFT finished it. No distortion of lower symmetry was looked for, except any that an order of spins or orbitals brings, so the crystal may be unstable against one.", "The values with spin–orbit coupling rest on a further run, with no atom moved. All the others leave it out.", "The hull is built from a list of measured and predicted phases of these elements, in the same method. Most of those were relaxed by a learned potential and then loosely by DFT, which in a few left the potential's cell as it was.", "The states at the Fermi level are averaged over about 0.1 eV.", "The formation energy is relative to fcc In and trigonal Te.", "Our list of phases has no other structure of this formula, so none was compared."], "values": {"formation_energy_eV_per_atom": -0.269, "energy_above_hull_meV_per_atom": 24, "cohesive_energy_eV_per_atom": 2.87, "band_gap_eV": 0.0, "states_at_fermi_level_per_eV_per_atom": 0.32, "unenhanced_sommerfeld_coefficient_mJ_per_K2_per_mol_of_atoms": 0.75, "density_g_per_cm3": 6.56, "volume_Å3_per_atom": 30.14, "magnetic_order": "none", "formation_energy_with_spin_orbit_eV_per_atom": -0.263, "band_gap_with_spin_orbit_eV": 0.0, "states_at_fermi_level_with_spin_orbit_per_eV_per_atom": 0.32, "dimensions_of_bonding": 3, "is_polar": false, "nearest_neighbours_Å": {"In–Te": 3.11}, "neighbours": {"In": "3 Te at 3.11 Å and 3 In at 3.13 Å", "Te": "6 In at 3.11 Å [TeIn₆ octahedron]"}, "lowest_mixture_of_other_formulas": [{"formula": "In4Te3", "space_group": "Pnnm", "share_of_atoms": 0.778, "formation_energy_eV_per_atom": -0.377, "structure_is_from": "the Materials Project"}, {"formula": "In", "share_of_atoms": 0.222}], "energy_above_that_mixture_meV_per_atom": 24}, "measured": ["Measured on In2Te (phase not stated): density 6.47 g/cm³.", "Measured on In2Te (phase not stated): formation enthalpy -19.1 kcal/mol (298 K).", "Measured on In2Te (orthorhombic, Pnnm): formation enthalpy -79.9 kJ/mol (298 K).", "Measured on In2Te (phase not stated): formation enthalpy -19 kcal/mol (298 K)."], "structure": {"cell": {"a": 4.361, "c": 5.489}, "sites": [["In", "2d", "1/3", "2/3", 0.3312], ["Te", "1a", 0, 0, 0]], "relaxed_in": "r²SCAN+rVV10", "before_relaxation": {"source": "a calculated one, made by putting other elements into a structure from the Materials Project or the Crystallography Open Database and relaxing it with the learned potential PET-OMat", "space_group": "P-3m1", "cell": {"a": 4.576, "c": 5.458}, "sites": [["In", "2d", "1/3", "2/3", 0.3224], ["Te", "1a", 0, 0, 0]]}}, "notes_on_the_results": {"notes": ["Through its 3 Te, In shares edges with 3 In, and corners with 9 In (In–Te–In 89 to 180°).", "The relaxed crystal is itself among the listed phases, one from Alexandria.", "No moments survive from a start with parallel spins."]}, "run_times": {"relaxation_and_ground_state": ["r²SCAN+rVV10 single point, 3 runs (3 atoms): from 4 s (100 k-points, spin-polarised) to 7 s (448 k-points, spin-polarised, light settings) on 4 vCPUs, summing to 15 s.", "r²SCAN+rVV10 relaxation, 2 runs (3 atoms): 17 s (525 k-points, 7 steps) and 25 s (2,250 k-points, 6 steps) on 4 vCPUs (Intel Xeon).", "r²SCAN+rVV10 single point with band energies (3 atoms, 486 k-points, bands at 231 k-points): 9 s on 4 vCPUs (Intel Xeon Platinum 8488C).", "r²SCAN+rVV10 single point with density of states (3 atoms, 1,859 k-points): 22 s on 4 vCPUs (Intel Xeon Platinum 8375C).", "r²SCAN+rVV10+SOC single point with density of states (3 atoms, 1,859 k-points): 63 s on 4 vCPUs (Intel Xeon Platinum 8175M).", "Together these used 10 vCPU-minutes."]}}